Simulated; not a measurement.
{"formula": "K2ReH9", "space_group": "P-62m", "property": "relaxed structure and ground state", "method": {"name": "PBE0", "program": "dft", "in_general": "The crystal is relaxed with density functional theory in a plane-wave PAW code, using PBE0, a hybrid functional with a quarter of exact exchange, with spin. DFT starts from a learned potential's guess (PET-MAD or PET-OMat) where that lies near the starting structure, and from the starting structure too where the guess goes far. A few collinear magnetic orders are tried wherever a moment survives, and the relaxation keeps the starting symmetry unless such an order lowers it. All this is at 0 K, for perfectly ordered crystals, without zero-point energy, spin–orbit coupling, a Hubbard U or long-range dispersion forces. Here r²SCAN relaxes each crystal first and searches its magnetic orders. PBE0 then relaxes it again on a coarser k-mesh, and its energy is corrected to the usual mesh by the change that r²SCAN shows between the two. In HSE06, where we tested it, that leaves an error of about 2 meV per atom in an insulator, and up to 20 in a metal. Where both functionals give a crystal no moments and a gap of over 0.15 eV, and r²SCAN shows that the coarser mesh displaces its structure, that is corrected in the same way."}, "structure": {"cell": {"a": 9.549, "c": 5.576}, "sites": [["K", "3f", 0.408, 0, 0], ["K", "3g", 0.7378, 0, 0.5], ["Re", "1a", 0, 0, 0], ["Re", "2d", "1/3", "2/3", 0.5], ["H", "3f", 0.8251, 0, 0], ["H", "6i", 0.1263, 0, 0.2132], ["H", "6k", 0.1445, 0.5109, 0.5], ["H", "12l", 0.2231, 0.6904, 0.2813]], "relaxed_in": "PBE0", "starting_structure": "a measured one from the Crystallography Open Database", "before_relaxation": {"space_group": "P-62m", "cell": {"a": 9.599, "c": 5.549}, "sites": [["K", "3f", 0.4124, 0, 0], ["K", "3g", 0.7373, 0, 0.5], ["Re", "1a", 0, 0, 0], ["Re", "2d", "1/3", "2/3", 0.5], ["H", "3f", 0.825, 0, 0], ["H", "6i", 0.1288, 0, 0.2077], ["H", "6k", 0.1442, 0.5127, 0.5], ["H", "12l", 0.2238, 0.6916, 0.2805]]}}, "values": {"volume_Å3_per_atom": 12.23, "density_g_per_cm3": 3.09, "formation_energy_eV_per_atom": -0.315, "band_gap_eV": 7.18, "least_direct_gap_eV": 7.28, "magnetic_order": "none"}, "measured": ["Measured at an unlisted temperature: a = 9.599 Å and c = 5.549 Å (Bronger et al., Zeitschrift für anorganische und allgemeine Chemie 625, 1143, 1999; COD 1520899). The relaxed volume is 0.6% smaller. In the measured cell, the relaxed fractional coordinates put every atom within 0.05 Å of its measured place."], "notes_on_the_results": {"notes": ["Relaxed K₂ReH₉: space group P-62m, 36 atoms in the primitive cell, 12.23 Å³ per atom, 3.09 g/cm³", "Neighbours: K1 has 14 H at 2.92 to 3.05 Å. K2 has 14 H at 2.68 to 3.10 Å. Re1 and Re2 have 9 H at 1.67 to 1.70 Å [ReH₉ tricapped trigonal prism]. H1 has 1 Re at 1.67 Å and 2 K at 2.91 Å. H2 and H4 have 1 Re at 1.69 to 1.70 Å and 3 K at 2.68 to 3.02 Å. H3 has 1 Re at 1.67 Å and 4 K (2 at 3.05, 1 at 3.09 and 1 at 3.10 Å). The shortest K–Re distance is 3.57 Å.", "Formation energy: −0.315 eV per atom, from bcc K (space group Im-3m), hcp Re (space group P6_3/mmc) and H₂ molecules.", "Magnetism: no moments.", "r²SCAN had relaxed the crystal to 11.99 Å³ per atom.", "Band gap (PBE0): 7.18 eV, indirect, from L to Γ. The least direct gap is 7.28 eV, at H. On this structure r²SCAN's gap is 5.70 eV, from L to K, and its least direct gap is 5.77 eV."]}, "run_times": {"this_calculation": ["The learned potential PET-MAD, first guess at the structure, which DFT may not use (36 atoms): 11 s on 4 vCPUs (AMD EPYC).", "r²SCAN single point, 2 runs (36 atoms): 13 s (12 k-points) and 37 s (36 k-points, spin-polarised) on 4 vCPUs (AMD EPYC).", "r²SCAN single point, 2 runs (36 atoms, 112 k-points): 9 to 12 s each on 16 vCPUs.", "r²SCAN relaxation (36 atoms, 36 k-points, 4 steps): 9 s on 16 vCPUs (AMD EPYC).", "PBE0 relaxation (36 atoms, 12 k-points, 5 steps): 31 s on 16 vCPUs (AMD EPYC).", "r²SCAN single point with band energies, 2 runs (36 atoms, 36 k-points): 13 s (bands at 37 k-points) and 18 s (bands at 47 k-points) on 16 vCPUs (AMD EPYC).", "PBE0 single point with band energies (36 atoms, 16 k-points, bands at 2 k-points): 36 s on 16 vCPUs (Intel Xeon).", "Together these used 38 vCPU-minutes."]}}